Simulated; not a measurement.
{"material": "Ta(110) on IrO₂(110) (rutile structure)", "family": "metal films on ceramics with which they would react", "design": {"metal": "Ta(110)", "substrate": "IrO2(110)"}, "interface": "Ta(110) on IrO₂(110) (rutile structure)", "metal_structure": "bcc", "model": "A clean film on a clean face, at 0 K. It is strained to a common cell with at least six of its atoms to a layer, and never to a smaller one or a multiple of that, even where the two lattices match, so it usually meets the face at many different sites. The work of adhesion is the work to part them, or twice the metal's surface energy if that is less. The contact angle follows from it by the Young–Dupré equation.", "method": "r²SCAN+rVV10 with PAW at 450 eV, in the DFT code. The learned potential PET-MAD searched for the face's reconstruction and the film's placing, and DFT relaxed the lowest that it found, with the ceramic's lower half held and the film's outer layers rigid. There is no dipole correction. Each material's crystal and surface energy, and an insulator's band edges, were calculated once beforehand, and aren't among this design's timed runs.", "check_against_measurements": {"summary": "This method failed its check. On 45 pairs that would react, changes in the work of adhesion were 1.3 J/m² from those of liquid drops, mostly read at second hand, where 0.45 was allowed and predicting none gives 0.94. Under half of the large changes had the right sign. The drops' works were divided by 0.78, for temperature. A real drop lies on the products of its reaction, while this film lies on the unreacted crystal. The angle was not scored, and the height and any barrier are unchecked.", "properties": {}}, "known_limit": "There is no Hubbard U, and no spin unless the metal is a magnet, so the oxide's metal ions at the cut face may be poorly described.", "work_of_adhesion_J_per_m2": 5.04, "work_to_part_J_per_m2": 5.04, "work_to_part_before_sides_relax_J_per_m2": 6.29, "work_to_part_by_PET_MAD_J_per_m2": 4.56, "given_back_as_sides_relax_J_per_m2": {"film": 0.28, "ceramic": 0.97}, "contact_angle_degrees": 40, "metal_surface_energy_J_per_m2": 2.86, "ceramic_surface_energy_mean_of_both_faces_J_per_m2": 2.08, "first_layer_above_highest_ceramic_atom_angstrom": 1.32, "first_layer_to_nearest_ceramic_atom": {"Ta–O": {"least_angstrom": 1.9, "mean_angstrom": 2.27, "film_atoms": 8, "film_atoms_near_the_least": 6, "near_means_within_angstrom": 0.35}, "Ta–Ir": {"least_angstrom": 2.41, "mean_angstrom": 2.84, "film_atoms": 8, "film_atoms_near_the_least": 4, "near_means_within_angstrom": 0.35}}, "in_the_top_angstrom_of_a_cell_of_the_bare_face": "1 O", "area_angstrom2": 60.0, "film_principal_strains": [0.0168, -0.0402], "angle_as_laid_between_film_shortest_in_plane_bond_and_face_shortest_repeat_degrees": 33.7, "k_mesh": [4, 3, 1], "crystals": ["IrO₂ is indexed in P42/mnm, with a = 4.473 Å, c = 3.159 Å, as DFT relaxed it. It started from the Crystallography Open Database's entry 2101854, which PET-MAD relaxed first."], "structure_relaxed_by_PET_MAD": {"cell_angstrom": [[-6.326, 0.0, 0.0], [0.0, -9.477, 0.0], [0.0, 0.0, 28.3]], "elements": ["O", "O", "O", "O", "O", "O", "O", "O", "O", "Ir", "Ir", "Ir", "Ir", "Ir", "Ir", "O", "O", "O", "O", "O", "O", "O", "O", "O", "O", "O", "O", "Ir", "Ir", "Ir", "Ir", "Ir", "Ir", "O", "O", "O", "O", "O", "O", "O", "O", "O", "O", "O", "O", "Ir", "Ir", "Ir", "Ir", "Ir", "Ir", "O", "O", "O", "Ta", "Ta", "Ta", "Ta", "Ta", "Ta", "Ta", "Ta", "Ta", "Ta", "Ta", "Ta", "Ta", "Ta", "Ta", "Ta", "Ta", "Ta", "Ta", "Ta", "Ta", "Ta", "Ta", "Ta", "Ta", "Ta", "Ta", "Ta", "Ta", "Ta", "Ta", "Ta"], "positions_angstrom": [[-3.16, -6.317, 5.5], [-3.16, -3.158, 5.5], [-3.16, -9.477, 5.5], [-5.11, -4.738, 6.649], [-5.11, -1.579, 6.649], [-5.11, -7.897, 6.649], [-1.201, -4.738, 6.635], [-1.201, -1.579, 6.635], [-1.201, -7.897, 6.635], [-6.318, -6.318, 6.73], [-6.318, -3.158, 6.73], [-6.318, -9.477, 6.73], [-3.156, -4.738, 6.664], [-3.156, -1.579, 6.664], [-3.156, -7.897, 6.664], [-3.156, -6.318, 7.898], [-3.156, -3.159, 7.898], [-3.156, -9.477, 7.898], [-0.038, -6.318, 8.64], [-0.038, -3.159, 8.64], [-0.038, -0.0, 8.64], [-1.953, -4.739, 9.856], [-1.953, -1.58, 9.856], [-1.953, -7.898, 9.856], [-4.373, -4.739, 9.856], [-4.373, -1.58, 9.856], [-4.373, -7.898, 9.856], [-3.163, -6.318, 9.856], [-3.163, -3.159, 9.856], [-3.163, 0.0, 9.856], [0.0, -4.739, 9.856], [0.0, -1.58, 9.856], [0.0, -7.898, 9.856], [-6.315, -6.317, 11.099], [-6.287, -3.172, 11.117], [-6.288, 0.015, 11.118], [-3.211, -6.32, 11.768], [-3.214, -3.129, 11.802], [-3.216, -0.033, 11.801], [-5.13, -4.712, 13.433], [-5.142, -1.58, 13.394], [-5.131, -7.924, 13.428], [-1.253, -4.72, 13.334], [-1.216, -1.581, 12.843], [-1.252, -7.916, 13.329], [-0.035, -6.318, 13.38], [-0.046, -3.142, 13.249], [-0.047, -0.018, 13.25], [-3.195, -4.744, 12.958], [-3.166, -1.579, 13.026], [-3.196, -7.895, 12.958], [-3.172, -6.32, 14.126], [-3.142, -3.202, 14.33], [-3.143, -9.434, 14.331], [-7.812, -8.709, 15.532], [-6.318, -6.322, 15.806], [-7.807, -13.413, 15.532], [-6.185, -11.06, 15.494], [-4.739, -8.653, 15.549], [-9.458, -6.318, 16.008], [-4.741, -13.466, 15.55], [-9.393, -11.06, 15.75], [-9.436, -8.701, 18.025], [-7.83, -6.321, 18.18], [-9.435, -13.419, 18.025], [-7.828, -11.06, 18.033], [-6.276, -8.714, 18.028], [-4.742, -6.32, 18.169], [-6.276, -13.407, 18.029], [-4.712, -11.06, 18.013], [-7.862, -8.687, 20.47], [-6.281, -6.318, 20.47], [-7.862, -13.426, 20.47], [-6.281, -11.056, 20.47], [-4.699, -8.687, 20.47], [-9.444, -6.318, 20.47], [-4.699, -13.426, 20.47], [-9.444, -11.056, 20.47], [-9.444, -8.687, 22.8], [-7.862, -6.318, 22.8], [-9.444, -13.426, 22.8], [-7.862, -11.056, 22.8], [-6.281, -8.687, 22.8], [-4.699, -6.318, 22.8], [-6.281, -13.426, 22.8], [-4.699, -11.056, 22.8]]}, "structure_relaxed_by_DFT": {"cell_angstrom": [[-6.326, 0.0, 0.0], [0.0, -9.477, 0.0], [0.0, 0.0, 28.3]], "elements": ["O", "O", "O", "O", "O", "O", "O", "O", "O", "Ir", "Ir", "Ir", "Ir", "Ir", "Ir", "O", "O", "O", "O", "O", "O", "O", "O", "O", "O", "O", "O", "Ir", "Ir", "Ir", "Ir", "Ir", "Ir", "O", "O", "O", "O", "O", "O", "O", "O", "O", "O", "O", "O", "Ir", "Ir", "Ir", "Ir", "Ir", "Ir", "O", "O", "O", "Ta", "Ta", "Ta", "Ta", "Ta", "Ta", "Ta", "Ta", "Ta", "Ta", "Ta", "Ta", "Ta", "Ta", "Ta", "Ta", "Ta", "Ta", "Ta", "Ta", "Ta", "Ta", "Ta", "Ta", "Ta", "Ta", "Ta", "Ta", "Ta", "Ta", "Ta", "Ta"], "positions_angstrom": [[-3.16, -6.317, 5.5], [-3.16, -3.158, 5.5], [-3.16, -9.477, 5.5], [-5.11, -4.738, 6.649], [-5.11, -1.579, 6.649], [-5.11, -7.897, 6.649], [-1.201, -4.738, 6.635], [-1.201, -1.579, 6.635], [-1.201, -7.897, 6.635], [-6.318, -6.318, 6.73], [-6.318, -3.158, 6.73], [-6.318, -9.477, 6.73], [-3.156, -4.738, 6.664], [-3.156, -1.579, 6.664], [-3.156, -7.897, 6.664], [-3.156, -6.318, 7.898], [-3.156, -3.159, 7.898], [-3.156, -9.477, 7.898], [-0.038, -6.318, 8.64], [-0.038, -3.159, 8.64], [-0.038, -0.0, 8.64], [-1.953, -4.739, 9.856], [-1.953, -1.58, 9.856], [-1.953, -7.898, 9.856], [-4.373, -4.739, 9.856], [-4.373, -1.58, 9.856], [-4.373, -7.898, 9.856], [-3.163, -6.318, 9.856], [-3.163, -3.159, 9.856], [-3.163, 0.0, 9.856], [0.0, -4.739, 9.856], [0.0, -1.58, 9.856], [0.0, -7.898, 9.856], [-6.319, -6.318, 11.079], [-6.279, -3.173, 11.098], [-6.279, 0.014, 11.098], [-3.226, -6.318, 11.774], [-3.228, -3.149, 11.798], [-3.228, -0.01, 11.798], [-5.132, -4.711, 13.447], [-5.144, -1.579, 13.463], [-5.132, -7.926, 13.447], [-1.266, -4.728, 13.297], [-1.218, -1.58, 12.792], [-1.266, -7.908, 13.296], [-0.045, -6.318, 13.405], [-0.061, -3.141, 13.268], [-0.061, -0.018, 13.268], [-3.203, -4.748, 12.964], [-3.175, -1.58, 12.992], [-3.203, -7.888, 12.964], [-3.17, -6.318, 14.122], [-3.15, -3.168, 14.33], [-3.15, -9.468, 14.33], [-7.787, -8.724, 15.512], [-6.332, -6.318, 15.811], [-7.787, -13.39, 15.512], [-6.178, -11.057, 15.468], [-4.761, -8.655, 15.536], [-9.474, -6.318, 16.019], [-4.761, -13.458, 15.536], [-9.399, -11.057, 15.788], [-9.43, -8.708, 17.972], [-7.834, -6.318, 18.138], [-9.43, -13.406, 17.972], [-7.81, -11.057, 18.016], [-6.274, -8.715, 18.003], [-4.742, -6.318, 18.146], [-6.274, -13.4, 18.003], [-4.702, -11.057, 18.004], [-7.854, -8.688, 20.388], [-6.272, -6.318, 20.388], [-7.854, -13.426, 20.388], [-6.272, -11.057, 20.388], [-4.69, -8.688, 20.388], [-9.435, -6.318, 20.388], [-4.69, -13.426, 20.388], [-9.435, -11.057, 20.388], [-9.435, -8.688, 22.718], [-7.854, -6.318, 22.718], [-9.435, -13.426, 22.718], [-7.854, -11.057, 22.718], [-6.272, -8.688, 22.718], [-4.69, -6.318, 22.718], [-6.272, -13.426, 22.718], [-4.69, -11.057, 22.718]]}, "notes_on_the_results": {"warnings": ["The ceramic itself would cleave for less than the work of adhesion, at 4.15 J/m².", "By PET-MAD's energies of known phases, these two would react, by 1.63 eV an atom. This is their contact before any new phase has grown."]}, "run_times": ["search of a film's placings with PET-MAD (86 atoms): 65 s on 16 vCPUs (AMD EPYC).", "r²SCAN+rVV10 relaxation of a slab, 5 runs (32 to 86 atoms): 27 to 443 s each on 16 vCPUs (Intel Xeon)."]}